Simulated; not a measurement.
{"formula": "Co21In2B6", "space_group": "Fm-3m", "property": "magnetic ground state among collinear orders", "method": {"name": "r²SCAN", "program": "dft", "known_error": "On metals of V to Ni other than oxides and halides in our tests, it told rightly whether a magnet has a net moment or is an antiferromagnet in 82 of 96, made strong magnets' net moments 14% too large on average, and gave moments to 13 of 22 that have no magnetic order. Its competing phases and elements may have used one too. Put on one zero, their energies agreed within 0.13 meV per atom in nine of ten, but about one magnetic run in fifty ended in another state."}, "notes": ["The moments are spins alone, and a site's is that within a sphere whose radius is about 0.4 of its atom's shortest bond.", "A label such as Co1 counts that element's sites, in the structure's order.", "Moments that are too large can reverse the polarisation's sign, as they do in iron.", "r²SCAN puts the magnetic metals Cr, Fe and Co too low in energy beside many of their compounds, so one that has been made can seem unstable, most of all where that element is among its competing phases.", "In our tests r²SCAN made most magnetic metals' net moments too large, a few by over half. A weak moment can be several times too large, and even a large one may not be real."], "caution": "Some of these results are doubtful; see the notes after them.", "values": {"magnetic_order": "ferromagnetic", "kind_of_order_is_decided_in_this_method": true, "net_moment_μB_per_formula_unit": 28.68, "magnetisation_T": 1.14, "site_moments_μB": {"Co1": 2.13, "Co2": 1.19, "Co3": 1.61, "In": -0.05, "B": -0.1}, "spin_polarisation_at_fermi_level_percent": -53, "list_of_orders": [{"order": "parallel spins", "energy_meV_per_magnetic_atom": 0}, {"order": "spins opposed in none of the Co3–Co3 pairs at 2.36 Å, all of the Co1–Co3 pairs at 2.54 Å and none of the Co2–Co3 pairs at 2.65 Å", "energy_meV_per_magnetic_atom": 28}, {"order": "spins opposed in none of the Co3–Co3 pairs at 2.36 Å, none of the Co1–Co3 pairs at 2.54 Å and all of the Co2–Co3 pairs at 2.65 Å", "energy_meV_per_magnetic_atom": 46}, {"order": "spins opposed in all of the Co3–Co3 pairs at 2.36 Å, half of the Co1–Co3 pairs at 2.54 Å and half of the Co2–Co3 pairs at 2.65 Å", "energy_meV_per_magnetic_atom": 138}]}, "structure": {"cell": {"a": 10.538}, "sites": [["Co", "4a", 0, 0, 0], ["Co", "32f", 0.3877, 0.3877, 0.3877], ["Co", "48h", 0, 0.1707, 0.1707], ["In", "8c", 0.25, 0.25, 0.25], ["B", "24e", 0.2699, 0, 0]], "relaxed_in": "r²SCAN", "starting_structure": "a calculated one from the Materials Project"}, "ground_state": {"method": "r²SCAN", "program": "dft", "energy_above_hull_meV_per_atom": 60}, "notes_on_the_results": {"notes": ["By their coarse meshes of k-points, the list's energies can be several meV off.", "The polarisation is averaged over about 0.1 eV, and is negative since it favours the minority spin.", "This is the lowest state found from 11 collinear starts. The list's distances and energies, per Co, are from rougher runs with fewer k-points, on the structure relaxed from parallel spins. With the two compared states relaxed and with the full k-points, the best other state lies 28 meV per Co higher. The list leaves out further states, from +64 up."]}}